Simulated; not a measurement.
{"formula": "Ba3Dy2O5Cl2", "space_group": "I4/mmm", "property": "large polarons", "method": {"name": "r²SCAN, by Fröhlich's model and Feynman's solution of it, from the band masses, the Born charges and the vibrations at Γ", "program": "our DFT code", "known_error": "In our tests on six simple semiconductors and halides, the electrons' coupling lay within 20% of the value that follows from measurements in five (listed by Devreese, arXiv:cond-mat/0004497) and was half of it in CuCl (whose measured phonon we took from memory), and holes, edges of d or f bands and compounds of Pb, Bi or Po weren't tested; none of those tests used our PAW files with 4f in the core."}, "notes": ["The remaining notes are on the crystal's structure and ground state.", "Dy is calculated as trivalent, with its 4f electrons held in the core, so their moment and levels are left out. Its PAW file is pslibrary's, regenerated with an added f projector that was set by agreement with VASP.", "The gap in r²SCAN is usually too narrow, but the 4f levels that are left out, above all Pr's and Tb's, can really lie inside a wide gap, and make the real one narrower still."], "caution": "Some of these results are doubtful; see the notes after them.", "values": {"electron_frohlich_coupling": null, "electron_polaron_binding_meV": null, "electron_polaron_mass_m_e": null, "hole_frohlich_coupling": null, "hole_polaron_binding_meV": null, "hole_polaron_mass_m_e": null, "mean_longitudinal_polar_phonon_meV": null}, "structure": {"cell": {"a": 4.423, "c": 24.914}, "sites": [["Ba", "2a", 0, 0, 0], ["Ba", "4e", 0, 0, 0.1617], ["Dy", "4e", 0, 0, 0.4146], ["O", "2b", 0, 0, 0.5], ["O", "8g", 0, 0.5, 0.0968], ["Cl", "4e", 0, 0, 0.2948]], "relaxed_in": "r²SCAN", "starting_structure": "a calculated one from the Open Quantum Materials Database"}, "ground_state": {"method": "r²SCAN", "program": "our DFT code", "energy_above_hull_meV_per_atom": 0, "magnetic_order_without_4f_moments": "none"}, "notes_on_the_results": {"notes": ["A vibration at Γ is imaginary, at 47i cm⁻¹, so the crystal would distort. That vibration's kinetic energy is 77% Ba and 20% O. The model can't be solved with that vibration. ε∞, which doesn't depend on the vibrations, is 3.64."]}, "run_times": {"this_property": ["Our DFT code, r²SCAN DFPT Γ-point phonons, permittivity and Born charges with their ground state (12 atoms, 49 k-points, 128-point k-mesh for the field's response in a reduced basis, 320-point k-mesh for the sum of the electric susceptibility): 3.9 min on 16 vCPUs (AMD EPYC).", "Our DFT code, r²SCAN single point with band energies, 5 runs (12 atoms, 49 k-points): from 7 s (bands at 3 k-points) to 21 s (bands at 49 k-points) on 4 vCPUs (AMD EPYC), summing to 65 s.", "Together these used 66 vCPU-minutes."]}}